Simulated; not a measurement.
{"title": "Surface group's replacement, on hydroxylated monoclinic HfO₂(-111), with 2.3 terminal OH and 2.3 bridging OH per nm²: MeSO₃H replaces a surface OH with O₃SMe, releasing H₂O", "sort": "surface group's replacement", "process": "Steps of this sort occur in a surface's treatment before or during atomic layer deposition. These molecules and this surface are one of many combinations that were calculated for comparison, and need not be a working process.", "equation": "OH* + MeSO₃H → O₃SMe* + H₂O", "notation": "A star marks what is bound to the surface.", "surface": "hydroxylated monoclinic HfO₂(-111), with 2.3 terminal OH and 2.3 bridging OH per nm²", "molecules": ["MeSO₃H, methanesulfonic acid", "H₂O, water"], "series": [{"series": "on several surfaces: MeSO₃H replaces a surface OH with O₃SMe, releasing H₂O", "what_changes": "the surface", "here": "hydroxylated monoclinic HfO₂(-111), with 2.3 terminal OH and 2.3 bridging OH per nm²"}, {"series": "on hydroxylated monoclinic HfO₂(-111), with 2.3 terminal OH and 2.3 bridging OH per nm²: HY replaces a surface OH with Y, releasing H₂O", "what_changes": "the molecule HY", "here": "MeSO₃H"}], "method": {"slab": "The slab was cut from the bulk crystal, with 3 trilayers, of which the lowest is held. Water was split on it, at places that were sought with the learned potential PET-MAD and ranked in r²SCAN+rVV10. Its back has the same ending, which is held too. The cell has r²SCAN+rVV10's own lattice constants. A terminal OH can lean over to bridge two Hf at almost no change of energy, so an adsorbate can move it. On the like face of ZrO₂ every OH is bridging. For this record DFT relaxed all but the 45 held atoms of the slab's 126 (Hf₃₆H₁₂O₇₈), in a periodic cell of 11.87 by 12.09 Å at 114° (1.31 nm²) that is 30 Å high.", "dft": "Plane-wave PAW DFT in our DFT code, with a cutoff of 540 eV (around which the plane waves fade out), the Γ point alone, Gaussian smearing of 0.01 eV and a dipole correction. Each gas is one molecule in a box, at the same cutoff. Structures were converged on r²SCAN+rVV10's own forces, to 0.03 eV/Å unless a doubt says otherwise, by our optimiser, in which a learned potential only chooses the next point. Each energy is then a single point with a search for lower electronic states, magnetic ones included. The values in HSE06-D3(BJ), rev-vdW-DF2, RPBE and ωB97M-V are such single points on r²SCAN+rVV10's structures, and not those methods' own minima or saddles. RPBE has no dispersion term, so can put a state that dispersion binds, as it does a large adsorbed molecule, far too high.", "search": "Paths were searched with the potential PET-MAD (PET-MAD-S 1.6, learned from r²SCAN without spin), with D3(BJ) added. From 4 choices of reacting atoms it relaxed 336 poses with the bonds half made, tried to climb from 49 of them to saddles, and drove the bonds from 30 other starts, and found 30 paths, repeats included. The choices were of these sorts: in place of an OH bonded to one Hf, with the molecule's hydrogen going straight to the OH; in place of an OH bonded to one Hf, with the acid's other oxygen binding; at a Hf atom bonded to six O, beside an OH bonded to one Hf, with the molecule's hydrogen going straight to the OH; at a Hf atom bonded to six O, beside an OH bonded to one Hf, with the acid's other oxygen binding. A second learned potential made 165 further searches for saddles and relaxed 200 poses of the adsorbed gas. One of the lowest paths was then tried in DFT. A lower path, or another reaction altogether, may exist. Any barrier between the gas and the path's start wasn't searched for in DFT.", "zero_point_terms": "They are harmonic, from the vibrations of 20 atoms at and around the reacting bonds, with all the others held. Each is for r²SCAN+rVV10's own states, and needn't suit a method whose value is between others.", "warnings": "The optimiser's points go through the program's interface for dynamics, which can warn of a trajectory's energy whenever the search jumps to an unrelated structure. A real change of electronic state at a given structure shows against its single point, and is then listed as a doubt."}, "known_errors": ["This sort of step hasn't been checked against measurements. Where 17 of our saddles' energies from the gas were set against experiments, mostly for small molecules on silicon and metals, r²SCAN+rVV10 was off by 0.38 eV on average (70% of their mean size), and too low in 16. On the same structures the error was 0.30 eV (55%) in rev-vdW-DF2, 0.28 eV (51%) in RPBE.", "In 97 random steps of this kind, searched with one potential, a second search with twice the tries found a path more than 0.1 eV lower, or one with no barrier, in 16, where barriers averaged 0.9 eV. Three slower ones hadn't ended, and neither search can find a mechanism that wasn't among its routes.", "On our structures, mostly of non-metals, VASP's single points repeated 133 of r²SCAN+rVV10's barriers to 0.008 eV on average (1% of their mean size), and 159 reaction energies to 0.012 eV (1%). A finer k-mesh moved such values by under 0.01 eV on average (under 1%), and by 0.17 eV at most.", "Energies are electronic ones, extrapolated to no smearing, with no zero-point, thermal or entropy terms and no spin–orbit coupling. They hold for this slab and coverage, and the slab's size wasn't varied for this case."], "reacting_bonds": {"site_and_mechanism": "at a Hf atom bonded to six O, beside an OH bonded to one Hf, with the acid's other oxygen binding", "bonds_to_form": ["H135–O121", "Hf108–O129"], "bonds_to_break": ["O131–H135"], "bonds_free_to_break_or_stay": ["Hf97–O121"]}, "outcome": "No barrier was found along this path. DFT followed it downhill to the reacted state. It starts 0.44 eV below the reactants apart, with the gas's nearest atom 2.4 Å from one of the surface's. The gas can also stay whole, as the adsorbed complex, and the barrier from that is unknown. The path's largest rise is from the path's end to the products apart.", "values": [{"quantity": "barrier from the path's start to its end", "definition": "No saddle was found, in r²SCAN+rVV10. The other methods didn't test that.", "eV": {"r²SCAN+rVV10": 0.0}}, {"quantity": "largest rise", "definition": "Each method's own largest rise from one state to a later one, between the reactants and the products, among the states that it calculated, but for the adsorbed complex. In r²SCAN+rVV10 it's from the path's end to the products apart.", "eV": {"r²SCAN+rVV10": 1.33, "HSE06-D3(BJ)": 1.22, "rev-vdW-DF2": 1.15, "RPBE": 0.58, "ωB97M-V": 1.28}, "agreement": "The slab's 4 methods with dispersion span 0.18 eV, or 14% of r²SCAN+rVV10's value.", "zero_point_term_to_add_eV": {"r²SCAN+rVV10": -0.12}}, {"quantity": "adsorption energy", "definition": "The energy of the adsorbed complex less that of the reactants apart. It's negative where the gas binds, before it reacts. Places near the reacting sites were searched, and DFT also began from the lowest pose of a separate search over the whole face.", "eV": {"r²SCAN+rVV10": -1.58, "HSE06-D3(BJ)": -1.5, "rev-vdW-DF2": -1.27, "RPBE": -0.12, "ωB97M-V": -1.63}, "agreement": "The slab's 4 methods with dispersion agree on the sign, and span 0.36 eV, or 23% of r²SCAN+rVV10's value. RPBE, without dispersion, has the same sign as r²SCAN+rVV10.", "zero_point_term_to_add_eV": {"r²SCAN+rVV10": 0.05}}, {"quantity": "reaction energy", "definition": "The energy of the products apart less that of the reactants apart. It's negative where the step releases energy. The surface after was relaxed from this path's end, and may not be in its lowest form.", "eV": {"r²SCAN+rVV10": -1.29, "HSE06-D3(BJ)": -1.42, "rev-vdW-DF2": -1.1, "RPBE": -0.59, "ωB97M-V": -1.42}, "agreement": "The slab's 4 methods with dispersion agree on the sign, and span 0.32 eV, or 25% of r²SCAN+rVV10's value. RPBE, without dispersion, has the same sign as r²SCAN+rVV10.", "zero_point_term_to_add_eV": {"r²SCAN+rVV10": -0.05}}, {"quantity": "reaction energy to the lowest product found", "definition": "The same equation's energy, to the lowest product of a separate search over sites and conformers, which a learned potential proposed and DFT relaxed. No path to that product was calculated. This case's series take this value. Its route or site, before it relaxed: in place of an OH bonded to one Hf, with the molecule's hydrogen going straight to the OH. In it Hf97 is bonded to O95, O88, O105, O109, O85, O78 and O131; O131 is bonded to S128 and Hf97.", "eV": {"r²SCAN+rVV10": -1.72, "HSE06-D3(BJ)": -1.83, "rev-vdW-DF2": -1.48, "RPBE": -0.87, "ωB97M-V": -1.86}, "agreement": "The slab's 4 methods with dispersion agree on the sign, and span 0.38 eV, or 22% of r²SCAN+rVV10's value. RPBE, without dispersion, has the same sign as r²SCAN+rVV10."}, {"quantity": "reaction energy before anything leaves", "definition": "The energy of the path's end less that of the reactants apart.", "eV": {"r²SCAN+rVV10": -2.62, "HSE06-D3(BJ)": -2.65, "rev-vdW-DF2": -2.25, "RPBE": -1.16, "ωB97M-V": -2.7}, "agreement": "The slab's 4 methods with dispersion agree on the sign, and span 0.45 eV, or 17% of r²SCAN+rVV10's value. RPBE, without dispersion, has the same sign as r²SCAN+rVV10.", "zero_point_term_to_add_eV": {"r²SCAN+rVV10": 0.06}}, {"quantity": "desorption energy of what leaves", "definition": "The energy of the products apart less that of the path's end. It includes the surface's relaxation afterwards, and no barrier to it was searched for.", "eV": {"r²SCAN+rVV10": 1.33, "HSE06-D3(BJ)": 1.22, "rev-vdW-DF2": 1.15, "RPBE": 0.58, "ωB97M-V": 1.28}, "agreement": "The slab's 4 methods with dispersion agree on the sign, and span 0.18 eV, or 14% of r²SCAN+rVV10's value. RPBE, without dispersion, has the same sign as r²SCAN+rVV10.", "zero_point_term_to_add_eV": {"r²SCAN+rVV10": -0.12}}], "notes": ["The first search's path had its top at -1.94 eV from the reactants apart in r²SCAN+rVV10, and a saddle at which none of the step's bonds was clearly changing. So the search was repeated from another seed. This record gives the second path. The first's last energy is -1.29 eV."], "states": {"about": "All of these are r²SCAN+rVV10's, unless a key names another method. An atom's number is its place in the cell, and a bonded neighbour is any atom within about 1.3 times the sum of the covalent radii, which at a saddle can be a mere contact. Energies count from the surface before the step, with any arriving gas far away. Stiff vibrations are the harmonic ones above 1300 cm⁻¹, of the atoms around the reacting bonds alone. A slab's gap and edges are those of the whole thin slab at its k-points, surface states and underside included, so they aren't the material's own. Where a molecule has no bound empty level, its LUMO is a state of its box. The dipole is the whole cell's, and is positive where its positive end is on top.", "in_order": [{"state": "the surface before the step", "is": "a minimum", "lengths_Å": {"Hf97–O121": 2.03}, "stiff_vibrations_per_cm": [3171, 3841], "bonded_neighbours_Å": {"Hf97": "O121 2.03, O95 2.07, O88 2.12, O105 2.15, O109 2.19, O85 2.19, O78 2.33", "Hf108": "O82 1.99, O95 2.05, O115 2.12, O87 2.13, O110 2.16, O113 2.23", "O121": "H124 0.96, Hf97 2.03"}, "bader_charges_e": {"Hf97": 2.72, "Hf108": 2.72, "O121": -1.25}, "gap_eV": {"r²SCAN+rVV10": 4.86, "HSE06-D3(BJ)": 5.98}, "band_edges_from_the_vacuum_eV": {"r²SCAN+rVV10": {"highest_filled": -7.01, "lowest_empty": -2.15}, "HSE06-D3(BJ)": {"highest_filled": -7.74, "lowest_empty": -1.76}}, "dipole_e_Å": 0.01}, {"state": "the arriving gas", "is": "a molecule of CH₄SO₃", "lengths_Å": {"O131–H135": 0.97}, "stiff_vibrations_per_cm": [1343, 1415, 1451, 1457, 3065, 3161, 3172, 3765], "bonded_neighbours_Å": {"O129": "S128 1.42", "O131": "H135 0.97, S128 1.61", "H135": "O131 0.97"}, "bader_charges_e": {"O129": -1.37, "O131": -1.24, "H135": 0.62}, "homo_lumo_gap_eV": {"r²SCAN+rVV10": 7.47, "HSE06-D3(BJ)": 8.05}}, {"state": "the adsorbed complex", "is": "a minimum off the path, the lowest that was found with the gas whole, which may lie at another site", "energy_eV": -1.58, "lengths_Å": {"O131–H135": 0.99, "O129–Hf100": 2.39, "O130–Hf106": 2.39}, "bonded_neighbours_Å": {"Hf100": "O79 2.02, O103 2.10, O112 2.13, O94 2.14, O109 2.15, O88 2.26, O129 2.39", "Hf106": "O84 2.03, O94 2.05, O117 2.15, O111 2.16, O86 2.17, O112 2.24, O130 2.39", "O129": "S128 1.45, Hf100 2.39", "O130": "S128 1.45, Hf106 2.39", "O131": "H135 0.99, S128 1.56", "H135": "O131 0.99"}, "bader_charges_e": {"Hf100": 2.73, "Hf106": 2.75, "O129": -1.39, "O130": -1.39, "O131": -1.3, "H135": 0.66, "sum over the atoms from the gas": 0.02}, "gap_eV": {"r²SCAN+rVV10": 4.83, "HSE06-D3(BJ)": 5.92}, "dipole_e_Å": 0.71, "other_bonds_since_the_reactants": "Hf100–O129 and Hf106–O130 formed"}, {"state": "the path's start", "is": "no minimum, but the point from which DFT's free relaxation began, as the potential's search placed it", "energy_eV": -0.44, "lengths_Å": {"H135–O121": 2.39, "Hf108–O129": 3.93, "O131–H135": 0.97, "Hf97–O121": 2.08}}, {"state": "the path's end", "is": "a minimum", "energy_eV": -2.62, "lengths_Å": {"H135–O121": 0.99, "Hf108–O129": 2.26, "O131–H135": 1.7, "Hf97–O121": 2.24}, "bonded_neighbours_Å": {"Hf97": "O95 2.03, O88 2.12, O105 2.13, O85 2.16, O78 2.19, O109 2.20, O121 2.24", "Hf108": "O82 2.06, O95 2.08, O113 2.16, O110 2.17, O87 2.18, O115 2.18, O129 2.26", "O121": "H124 0.97, H135 0.99, Hf97 2.24", "O129": "S128 1.48, Hf108 2.26", "O131": "S128 1.45", "H135": "O121 0.99"}, "bader_charges_e": {"Hf97": 2.73, "Hf108": 2.76, "O121": -1.26, "O129": -1.41, "O131": -1.4, "H135": 0.66}, "gap_eV": {"r²SCAN+rVV10": 4.84, "HSE06-D3(BJ)": 5.95}, "dipole_e_Å": 0.39, "other_bonds_since_the_reactants": "Hf101–O130 formed"}, {"state": "the surface after the step", "is": "a minimum", "lengths_Å": {"Hf108–O129": 2.21}, "stiff_vibrations_per_cm": [1314, 1341, 1451, 1458, 3055, 3156, 3158, 3876], "bonded_neighbours_Å": {"Hf97": "O95 2.01, O78 2.08, O109 2.11, O88 2.11, O105 2.12, O85 2.15", "Hf108": "O82 2.08, O95 2.10, O113 2.16, O110 2.17, O115 2.17, O129 2.21, O87 2.21", "O129": "S128 1.50, Hf108 2.21", "O131": "S128 1.43"}, "bader_charges_e": {"Hf97": 2.69, "Hf108": 2.77, "O129": -1.41, "O131": -1.39}, "gap_eV": {"r²SCAN+rVV10": 4.8, "HSE06-D3(BJ)": 5.94}, "band_edges_from_the_vacuum_eV": {"r²SCAN+rVV10": {"highest_filled": -7.14, "lowest_empty": -2.34}, "HSE06-D3(BJ)": {"highest_filled": -7.89, "lowest_empty": -1.95}}, "dipole_e_Å": -0.13, "other_bonds_since_the_reactants": "Hf101–O130 formed"}, {"state": "the leaving gas", "is": "a molecule of H₂O", "lengths_Å": {"H135–O121": 0.96}, "stiff_vibrations_per_cm": [1642, 3810, 3912], "bonded_neighbours_Å": {"O121": "H135 0.96, H124 0.96", "H135": "O121 0.96"}, "bader_charges_e": {"O121": -1.13, "H135": 0.57}, "homo_lumo_gap_eV": {"r²SCAN+rVV10": 7.22, "HSE06-D3(BJ)": 7.97}}]}, "structures": {"about": "Positions in Å of the reacting groups and the atoms that hold them, with the vacuum along +z. The slab is periodic in its plane, so two bonded atoms may be printed a cell apart. The minima and saddles are r²SCAN+rVV10's.", "the path's start": "O78 -3.98 9.30 12.52; O82 -5.88 6.24 13.60; O85 -2.41 10.87 13.93; O87 -8.67 7.20 13.93; O88 -3.18 7.34 14.10; O95 -5.60 8.75 14.82; Hf97 -3.62 9.28 14.84; Hf101 -6.72 10.57 14.83; O105 -4.70 11.13 15.02; Hf108 -6.87 7.14 15.08; O109 -1.55 8.92 15.43; O110 -7.81 5.24 15.41; O113 -7.95 9.02 15.57; O115 -5.17 6.37 16.12; O121 -3.84 8.76 16.84; H124 -2.96 8.67 17.21; C127 -7.02 8.41 21.50; S128 -6.61 8.76 19.81; O129 -7.06 7.69 18.97; O130 -6.99 10.10 19.49; O131 -5.03 8.67 19.97; H132 -6.68 7.41 21.75; H133 -8.10 8.48 21.57; H134 -6.55 9.16 22.13; H135 -4.62 8.81 19.10", "the path's end": "O78 -3.97 9.32 12.54; O82 -5.86 6.26 13.62; O85 -2.38 10.89 13.90; O87 -8.68 7.15 13.92; O88 -3.17 7.34 14.08; O95 -5.56 8.75 14.91; Hf97 -3.62 9.32 14.70; Hf101 -6.73 10.59 14.92; O105 -4.69 11.15 14.92; Hf108 -6.89 7.17 15.16; O109 -1.59 8.91 15.42; O110 -7.81 5.23 15.44; O113 -8.01 9.00 15.38; O115 -5.10 6.31 16.06; O121 -3.55 9.35 16.94; H124 -2.69 9.00 17.19; C127 -7.98 9.31 19.12; S128 -6.62 9.02 18.04; O129 -6.95 7.75 17.35; O130 -6.55 10.21 17.17; O131 -5.41 8.89 18.82; H132 -8.07 8.46 19.79; H133 -8.87 9.40 18.50; H134 -7.79 10.22 19.67; H135 -4.21 9.22 17.67"}, "run_times": ["search for the step's paths with the learned potential PET-MAD and D3(BJ), 2 runs (135 atoms): 7,950 to 8,186 s each on 16 vCPUs (AMD EPYC).", "first guesses at the step's saddles with the learned potential PET-MAD and D3(BJ), 2 runs (135 atoms): 361 to 611 s each on 16 vCPUs (AMD EPYC, Intel Xeon).", "searches for saddles and their ends with a learned potential, and not DFT, 6 runs (135 atoms): 24 to 211 s each on one shared H100.", "turning groups about their bonds, with no energies, 2 runs: 2 to 4 s each on 4 vCPUs (AMD EPYC).", "relaxations with a learned potential, and not DFT, 3 runs (132 to 135 atoms): 37 to 51 s each on one shared H100.", "checks of the proposed structures with the learned potential PET-MAD and D3(BJ), 3 runs (135 atoms): 42 to 392 s each on 8 vCPUs (AMD EPYC).", "r²SCAN+rVV10 relaxation in our DFT code, with the learned potential PET-MAD choosing the steps, 11 runs (126 to 135 atoms): 46 to 791 s each on 16 vCPUs (AMD EPYC, AMD EPYC 9755, Intel Xeon).", "r²SCAN+rVV10 single point in our DFT code, with a search for lower electronic states, 16 runs (126 to 135 atoms): 105 to 319 s each on 16 vCPUs (AMD EPYC, AMD EPYC 9755).", "r²SCAN+rVV10 relaxation of a molecule in our DFT code, with the learned potential PET-MAD choosing the steps, 3 runs (3 to 9 atoms): 17 to 24 s each on 8 vCPUs (AMD EPYC).", "r²SCAN+rVV10 single point of a molecule in our DFT code, with a search for lower electronic states, 3 runs (3 to 9 atoms): 13 to 28 s each on 8 vCPUs (AMD EPYC).", "r²SCAN+rVV10 search for saddles and their ends in our DFT code, with the learned potential PET-MAD choosing the steps, 2 runs (135 atoms): 362 to 7,902 s each on 16 vCPUs (AMD EPYC).", "search for the lowest product with the learned potential PET-MAD and D3(BJ) (135 atoms): 651 s on 16 vCPUs (AMD EPYC).", "rev-vdW-DF2 single point in our DFT code, with a search for lower electronic states, 3 runs (126 to 135 atoms): 72 to 155 s each on 16 vCPUs (AMD EPYC, AMD EPYC 9755).", "RPBE single point in our DFT code, with a search for lower electronic states, 3 runs (126 to 135 atoms): 60 to 127 s each on 16 vCPUs (AMD EPYC, AMD EPYC 9755).", "HSE06-D3(BJ) single point in our DFT code, with a search for lower electronic states, 2 runs (126 to 132 atoms): 18 to 22 s each on one H200.", "ωB97M-V single point in our DFT code, with a search for lower electronic states, 2 runs (126 to 132 atoms): 56 to 59 s each on one H200.", "rev-vdW-DF2 single point of a molecule in our DFT code, with a search for lower electronic states, 3 runs (3 to 9 atoms): 8 to 16 s each on 8 vCPUs (AMD EPYC).", "RPBE single point of a molecule in our DFT code, with a search for lower electronic states, 3 runs (3 to 9 atoms): 6 to 9 s each on 8 vCPUs (AMD EPYC).", "HSE06-D3(BJ) single point of a molecule in our DFT code, with a search for lower electronic states, 3 runs (3 to 9 atoms): 10 to 21 s each on 8 vCPUs (AMD EPYC).", "ωB97M-V single point of a molecule in our DFT code, with a search for lower electronic states, 3 runs (3 to 9 atoms): 30 to 55 s each on 8 vCPUs (AMD EPYC).", "rev-vdW-DF2 single points on 4 structures in our DFT code, with a search for lower electronic states (135 atoms): 583 s on 16 vCPUs (AMD EPYC).", "RPBE single points on 4 structures in our DFT code, with a search for lower electronic states (135 atoms): 339 s on 16 vCPUs (AMD EPYC).", "HSE06-D3(BJ) single points on 4 structures in our DFT code, with a search for lower electronic states (135 atoms): 96 s on one H200.", "ωB97M-V single points on 4 structures in our DFT code, with a search for lower electronic states (135 atoms): 239 s on one H200.", "r²SCAN+rVV10 force constants by finite differences in our DFT code, 8 runs (126 to 135 atoms): 1,047 to 3,253 s each on 16 vCPUs (AMD EPYC, AMD EPYC 9755).", "r²SCAN+rVV10 force constants by finite differences in our DFT code, 3 runs (3 to 9 atoms): 33 to 185 s each on 8 vCPUs (AMD EPYC).", "HSE06-D3(BJ) single point in our DFT code, with a search for lower electronic states (135 atoms): 23 s on one H100.", "ωB97M-V single point in our DFT code, with a search for lower electronic states (135 atoms): 64 s on one H100.", "rev-vdW-DF2 single points on 3 structures in our DFT code, with a search for lower electronic states (135 atoms): 535 s on 16 vCPUs (AMD EPYC 9755).", "RPBE single points on 3 structures in our DFT code, with a search for lower electronic states (135 atoms): 362 s on 16 vCPUs (AMD EPYC 9755).", "HSE06-D3(BJ) single points on 3 structures in our DFT code, with a search for lower electronic states (135 atoms): 67 s on one H100.", "ωB97M-V single points on 3 structures in our DFT code, with a search for lower electronic states (135 atoms): 188 s on one H100."]}